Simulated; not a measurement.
{"formula": "Ag2HgGeSeS3", "space_group": "Cm", "property": "point defect", "of": {"defect": "S vacancy", "site": ["S", "4b", 0.369, 0.2762, 0.2513]}, "method": {"name": "DD-RSH-CAM supercell at one k-point, with the atoms held where r²SCAN left them after a search in PBEsol, and corrected for its size", "program": "VASP 6.6.1, with our DFT code for the band gap and the permittivities, and pydefect 0.10.1 for the correction", "known_error": "Seven anion vacancies' levels were 0.2 eV from measured ones on average."}, "notes": ["Those differ slightly, which adds to the error of any difference between the runs, and can by itself fail a check.", "VASP then ran DD-RSH-CAM on three of the defect's structures and on the perfect cell, with the atoms held. Those are the states that were stable in r²SCAN or might become so, and the hybrid hasn't tested any other charge. The valence-band top is the perfect cell's highest level, moved by r²SCAN's step from its k-point to the true top, and the gap of 1.3 eV is DD-RSH-CAM's by our DFT code. These values leave out spin–orbit coupling, which hardly changes the ground state's gap. DD-RSH-CAM's share of exact exchange falls from 100% at short range to 12% at long range, which is the inverse of the crystal's electronic permittivity, and is half way between at 0.4 Å.", "The remaining notes are on the crystal's structure and ground state.", "r²SCAN puts Cu's and Ag's filled d levels too high, so such a compound's gap is typically 0.6 to 1.1 eV too narrow, and can close."], "caution": "Some of these results are doubtful; see the notes after them.", "values": {"host_band_gap_eV": 1.33, "stable_charges": [2, 0], "further_charges_may_be_stable": true, "transition_levels": [{"charges": "+2/0", "above_valence_band_eV": 0.83, "below_conduction_band_eV": 0.49}]}, "structure": {"cell": {"a": 8.126, "b": 7.978, "c": 7.123, "beta": 124.17}, "sites": [["Ag", "4b", 0, 0.2253, 0], ["Hg", "2a", 0.4688, 0, 0.4895], ["Ge", "2a", 0.9711, 0, 0.4808], ["Se", "2a", 0.3238, 0, 0.7404], ["S", "2a", 0.8569, 0, 0.7018], ["S", "4b", 0.369, 0.2762, 0.2513]], "relaxed_in": "r²SCAN", "starting_structure": "a calculated one from the Open Quantum Materials Database"}, "ground_state": {"method": "r²SCAN", "program": "our DFT code", "energy_above_hull_meV_per_atom": 14, "magnetic_order": "none"}, "notes_on_the_results": {"notes": ["Charges from +2 to 0 were calculated, in a supercell of 48 atoms whose images lie 10.8 Å apart. There, at one mean-value k-point, away from Γ, VASP relaxed eight defect structures with PBEsol, and then, with r²SCAN, the best at each charge that the defect held. A relaxation stops, often at its first step in the second functional, once it is predicted to gain under 4 meV more in the first or 8 meV in the second, and that gain is counted. One that runs out of steps may have up to 50 meV left. The size correction (after Kumagai and Oba) uses a static permittivity taken as 10.5 to 16.1 by axis. In our DFT code's perturbation theory with r²SCAN a polar vibration is too near zero in frequency to fix the permittivity, and that vibration is taken as real and very soft. That functional gives this crystal a direct gap of only 0.43 eV, so the permittivity is a rough one, from a coarse k-mesh that avoids the points of high symmetry. Of two sites it is on the one that is lowest at a charge of +2, by 0.09 eV in PBEsol. Its other charges were started only there, and on another site its levels may differ.", "As the Fermi level rises through the gap, the defect's charge goes from +2 to 0. (+2/0) lies 0.83 eV above the valence-band top and 0.49 eV below the conduction-band bottom. It takes more than one electron at once (negative U), and there the charge +1 lies 0.43 eV higher. No negative state was found to be stable in the gap.", "Counting from the valence-band top, the study from r²SCAN's energies, in HSE06's gap of 1.0 eV, has (+2/0) at 0.52 eV. That puts (+2/0) 0.53 eV below HSE06's conduction-band bottom.", "At a charge of +2, its nearest Ge (at first 2.24 Å away) moves about 0.75 Å outwards, its 2 nearest Ag (at first 2.52 to 2.54 Å away) move by 0.6 to 0.9 Å outwards, and its nearest Hg (at first 2.62 Å away) moves about 0.75 Å outwards. At a charge of 0, its nearest Ge (at first 2.24 Å away) moves about 0.45 Å inwards, its 2 nearest Ag (at first 2.52 to 2.54 Å away) move by 0.6 to 0.9 Å outwards, and its nearest Hg (at first 2.62 Å away) moves about 0.7 Å outwards.", "No run was made at a negative charge, since the search stops where PBEsol shows no level of the defect's own for more electrons, so such a state isn't ruled out. Not every starting structure settled in the search for a distortion that traps an electron at a charge of +2, so a lower state at a charge of +1 may have been missed."]}, "run_times": {"this_property": ["Our DFT code, r²SCAN DFPT permittivity and Born charges with their ground state (8 atoms, 200 k-points, further k-points of its own for the field's response): 87 s on 16 vCPUs (AMD EPYC).", "Our DFT code, RPA@r²SCAN dielectric matrix at one q-point with its ground state (8 atoms, 4 k-points, 797 empty bands, 150 eV screening cutoff): 27 s on 16 vCPUs (AMD EPYC).", "Our DFT code, DD-RSH-CAM single point (8 atoms, 75 k-points): 1.7 min on 16 vCPUs (AMD EPYC).", "Our DFT code, DD-RSH-CAM's screened stand-in single point with band energies (8 atoms, 75 k-points, bands at 2 k-points): 1.8 min on 16 vCPUs (AMD EPYC).", "Our DFT code, r²SCAN single point (8 atoms, 60 k-points): 11 s on 4 vCPUs (AMD EPYC).", "Our DFT code, HSE06 single point with band energies (8 atoms, 75 k-points, bands at 2 k-points): 56 s on 16 vCPUs (AMD EPYC).", "Our DFT code, r²SCAN single point with band energies (8 atoms, 100 k-points, bands at 4 k-points): 14 s on 4 vCPUs (AMD EPYC).", "Our DFT code, r²SCAN DFPT permittivity and Born charges with their ground state (8 atoms, 45 k-points): 1.9 min on 16 vCPUs (AMD EPYC).", "Our DFT code, r²SCAN DFPT Γ-point phonons with their ground state (8 atoms, 45 k-points): 11 min on 16 vCPUs (AMD EPYC).", "pydefect, finite-size charge corrections, 12 runs: 2 to 3 s each on 4 vCPUs, summing to 28 s.", "Its runs, timed or not, include those on the perfect crystal, and the semilocal search for the defect's structures."]}}